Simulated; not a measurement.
{"formula": "Ag2GaAl4", "space_group": "R-3m", "property": "plasma frequency and Fermi velocity", "method": {"name": "r²SCAN", "program": "The DFT code and BoltzTraP2 26.3.1", "known_error": "In our tests on 28 metals, its plasma frequencies missed the measured ones by 13% in the median and were mostly too high, most of all in the magnets Fe and FeSn, at 1.7 and 2.6 times the measured."}, "notes": ["BoltzTraP2 interpolated the bands from 4296 irreducible k-points. The sums over the Fermi surface are at 300 K, without spin–orbit coupling. The plasma frequency is Drude's, unscreened. All electrons are taken to have one mean free path λ, which isn't calculated. Correlations that make electrons heavier are left out."], "structure": {"cell": {"a": 2.952, "c": 45.788}, "sites": [["Ag", "6c", 0, 0, 0.4283], ["Ga", "3a", 0, 0, 0], ["Al", "6c", 0, 0, 0.1427], ["Al", "6c", 0, 0, 0.286]], "relaxed_in": "r²SCAN", "starting_structure": "a calculated one from the Alexandria database"}, "values": {"plasma_frequency_eV": 8.1, "rms_fermi_velocity_1e5_m_per_s": 10.9, "resistivity_times_mean_free_path_1e-16_ohm_m2": 8.85, "lowest_plasma_frequency_eV": 7.01, "highest_plasma_frequency_eV": 8.6, "resistivity_times_mean_free_path_along_best_axis_1e-16_ohm_m2": 8.02, "resistivity_times_mean_free_path_along_worst_axis_1e-16_ohm_m2": 11.2}, "ground_state": {"method": "r²SCAN", "program": "dft", "energy_above_hull_meV_per_atom": 31, "magnetic_order": "none"}, "notes_on_the_results": {"notes": ["The plasma frequency is 8.60 eV in the ab plane and 7.01 along c, with a root mean square of 8.10. On their own k-mesh, these sums have 0.35 states per eV and atom at the Fermi level.", "The resistivity times λ is 8.02 × 10⁻¹⁶ Ω m² in the ab plane and 11.2 along c, with a harmonic mean of 8.85."]}, "run_times": {"this_property": ["r²SCAN single point with band energies, 2 runs (7 atoms, 392 k-points): 12 s (bands at 65 k-points) and 14 s (bands at 196 k-points) on 4 vCPUs (AMD EPYC).", "r²SCAN single point with band energies, 9 runs (7 atoms, 392 k-points): from 6 s (bands at 320 k-points) to 15 s (bands at 1,432 k-points) on 16 vCPUs (AMD EPYC), summing to 1.7 min.", "BoltzTraP2, band interpolation and Boltzmann transport, 4 runs (7 atoms): from 13 s (7 bands, 468 irreducible k-points) to 29 s (6 bands, 1,500 irreducible k-points) on 4 vCPUs (AMD EPYC), summing to 74 s.", "BoltzTraP2, band interpolation and Boltzmann transport (7 atoms, 7 bands, 4,296 irreducible k-points): 71 s on 32 vCPUs (AMD EPYC).", "Together these used 72 vCPU-minutes."]}}